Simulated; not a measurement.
{"formula": "Cs2NaMn(CN)6", "space_group": "P2_1/c", "property": "orbital make-up of the electronic states", "method": {"name": "r²SCAN, with Löwdin's projections of the states", "program": "our DFT code", "known_error": "In our tests on 61 crystals, our DFT code and VASP agreed within 0.05 eV on a centre and 1 point on a share nine times in ten, but another choice of orbitals often changes a share by 10 to 60% of itself, and typically moves a centre by 0.1 eV, or by 0.3 for an early metal's d and 0.7 for a metal's p."}, "notes": ["Our DFT code projects the states on free atoms' orbitals, made orthogonal by Löwdin's method, and our own script averages over energy, so counts and shares are approximate.", "A shell's centre is the mean energy of the middle 80% of its filled states, over all its element's atoms, and its marks are the means around their 10% and 90% points. Its count includes its share of the bonds, so a formally empty shell has one too.", "What a shell has below the lowest energy that is counted, as in the 2s bands of N, O and F, is left out, so its count can be short.", "Energies are from the valence-band top, and states are counted down to −12 eV, or −17 for Cs 5p. A shell may have gaps between its marks, so its centre is a mean and needn't be a level. Weight in a distant band can pull a mark far out, and the centre too.", "The shares of the highest filled and the lowest empty state are means over any states that are degenerate with them. Those within 0.3 eV can differ, since a flatter band nearby can outweigh that state.", "The rest of the states lies in shells that aren't named, such as most elements' outer s, or in no orbital, as between the atoms. Most metals' empty p shells aren't projected on, so their neighbours' counts and shares take in part of that weight.", "The empty d shell of Cs isn't projected on, so the other atoms' shares take in part of that weight.", "These states are calculated without spin–orbit coupling, which would split Cs 5p.", "The remaining notes are on the crystal's structure and ground state.", "r²SCAN can choose the wrong magnetic order, or give one to a crystal that really has none."], "caution": "The crystal's structure or ground state is in some doubt; see the notes after the results.", "structure": {"cell": {"a": 7.459, "b": 7.89, "c": 13.202, "beta": 124.44}, "sites": [["Cs", "4e", 0.2357, 0.0612, 0.7513], ["Na", "2a", 0, 0, 0], ["Mn", "2d", 0.5, 0, 0.5], ["C", "4e", 0.263, 0.1432, 0.4769], ["C", "4e", 0.3326, 0.7086, 0.9735], ["C", "4e", 0.372, 0.0112, 0.3234], ["N", "4e", 0.1231, 0.2288, 0.4623], ["N", "4e", 0.2337, 0.6681, 0.457], ["N", "4e", 0.2959, 0.0204, 0.2184]], "relaxed_in": "r²SCAN", "starting_structure": "a calculated one from the Materials Project"}, "values": {"filled_shells": {"Cs 5p": {"electrons_per_atom": 6.0, "centre_eV": -7.84, "lower_mark_eV": -7.9, "upper_mark_eV": -7.4}, "Mn 3d": {"electrons_per_atom": 5.5, "centre_eV": -3.11, "lower_mark_eV": -6.4, "upper_mark_eV": -0.4}, "C 2p": {"electrons_per_atom": 2.5, "centre_eV": -4.2, "lower_mark_eV": -7.0, "upper_mark_eV": -2.9}, "N 2p": {"electrons_per_atom": 3.6, "centre_eV": -3.69, "lower_mark_eV": -5.6, "upper_mark_eV": -2.6}}, "shares_within_0.3_eV_of_the_valence_band_top_percent": {"Mn 3d": 74, "N 2p": 24, "C 2p": 1, "the rest": 1}, "shares_within_0.3_eV_of_the_conduction_band_bottom_percent": {"Mn 3d": 69, "N 2p": 25, "C 2p": 3, "the rest": 2}, "shares_of_the_highest_filled_state_percent": {"Mn 3d": 75, "N 2p": 24, "the rest": 1}, "shares_of_the_lowest_empty_state_percent": {"Mn 3d": 68, "N 2p": 26, "C 2p": 4, "the rest": 2}, "other_spins_edge_below_the_valence_band_top_eV": 1.13, "other_spins_edge_above_the_conduction_band_bottom_eV": 2.52, "top_and_bottom_have_opposite_spins": false}, "ground_state": {"method": "r²SCAN", "program": "our DFT code", "energy_above_hull_meV_per_atom": 138, "magnetic_order": "ferromagnetic", "kind_of_order_is_decided_in_this_method": false}, "notes_on_the_results": {"notes": ["The highest energy at which Cs 5p holds most of the states is −7.72 eV, and the next band begins 1.05 eV above that.", "The remaining notes are on the crystal's structure and ground state.", "The magnetic order is undecided, since the lowest states are too close to rank with confidence. The spins lie 7.5 Å or more apart and hardly couple, so they would be paramagnetic at all but the lowest temperatures.", "The gap depends on the order: in r²SCAN and on the same k-points, another state, with opposed spins and no net moment, has a gap that is 0.06 eV wider.", "Without a U, the gap in r²SCAN of a compound with moments on an open d shell can be several times too narrow."]}, "run_times": {"this_property": ["Our DFT code, r²SCAN single point with density of states (32 atoms, 48 k-points, 280-point k-mesh for the density of states, spin-polarised): 6.3 min on 16 vCPUs (AMD EPYC)."]}}